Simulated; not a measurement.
{"formula": "YCuW2O8", "space_group": "P2/c", "property": "relaxed structure and formation energy", "method": {"name": "r²SCAN", "program": "dft", "known_error": "On oxides and halides in our tests, it missed measured formation enthalpies by 0.07 eV per atom and volumes by 1% on average. Its competing phases and elements may have used any of our builds. Put on one zero, their energies agreed within 0.13 meV per atom in nine of ten, but about one magnetic run in fifty ended in another state."}, "notes": ["A learned potential took the relaxation's first steps, and DFT finished it. No distortion of lower symmetry was looked for, except any that an order of spins or orbitals brings, so the crystal may be unstable against one.", "The values with spin–orbit coupling rest on a further run, with no atom moved. All the others leave it out.", "The hull is built from a list of measured and predicted phases of these elements, in the same method. Most of those were relaxed by a learned potential and then loosely by DFT, which in a few left the potential's cell as it was.", "In our tests the cohesive energies of 22 transition metals missed by 0.4 eV per atom on average, and a compound carries its elements' errors in proportion.", "A label such as O1 counts that element's sites, in the structure's order.", "r²SCAN binds monovalent Cu in oxides too weakly against divalent Cu and the metal, by about 0.1 eV for each Cu atom in our test against measurement. So it makes Cu₂O unstable against CuO and Cu, though the real one is stable.", "r²SCAN puts Cu's and Ag's filled d levels too high, so such a compound's gap is typically 0.8 to 1.5 eV too narrow, and can close."], "values": {"formation_energy_eV_per_atom": -2.464, "energy_above_hull_meV_per_atom": 16, "cohesive_energy_eV_per_atom": 6.35, "band_gap_eV": 1.13, "gap_is_direct": false, "least_direct_gap_eV": 1.3, "density_g_per_cm3": 7.35, "volume_Å3_per_atom": 12.2, "magnetic_order": "none", "formation_energy_with_spin_orbit_eV_per_atom": -2.454, "band_gap_with_spin_orbit_eV": 1.11, "least_direct_gap_with_spin_orbit_eV": 1.25, "dimensions_of_bonding": 3, "is_polar": false, "nearest_neighbours_Å": {"W–O": 1.79, "Cu–O": 2.03, "Y–O": 2.22}, "neighbours": {"Y": "6 O (2 at 2.22, 2 at 2.24 and 2 at 2.37 Å) [YO₆ octahedron, angles 73 to 116°; 2 more O at 3.02 Å]", "Cu": "6 O (2 at 2.03, 2 at 2.11 and 2 at 2.66 Å) [CuO₆ octahedron, uneven bonds, angles 75 to 115°; 2 more O at 3.12 Å]", "W": "6 O at 1.79 to 2.24 Å [WO₆ octahedron, uneven bonds, angles 72 to 104°]", "O1": "2 W at 1.86 and 2.24 Å and 1 Cu at 2.11 Å", "O2": "1 W at 1.79 Å, 1 Y at 2.24 Å and 1 Cu at 2.66 Å", "O3": "1 W at 1.80 Å, 1 Cu at 2.03 Å (W–O–Cu 122°) and 1 Y at 2.37 Å", "O4": "2 W at 1.96 and 2.08 Å and 1 Y at 2.22 Å"}, "shortest_distances_of_other_pairs_Å": {"W–W": 3.26, "Cu–W": 3.35, "Y–Cu": 3.47, "Y–W": 3.63}, "lowest_mixture_of_other_formulas": [{"formula": "Y5CuW8O32", "space_group": "C2", "share_of_atoms": 0.767, "formation_energy_eV_per_atom": -2.764, "structure_is_by_analogy": true}, {"formula": "WO3", "space_group": "Pbcn", "share_of_atoms": 0.133, "formation_energy_eV_per_atom": -2.313, "structure_is_from": "the Materials Project"}, {"formula": "CuO", "space_group": "C2/c", "share_of_atoms": 0.067, "formation_energy_eV_per_atom": -0.771, "structure_is_from": "the Materials Project"}, {"formula": "Cu", "share_of_atoms": 0.033}], "energy_above_that_mixture_meV_per_atom": 16}, "measured": ["Measured at an unlisted temperature: a = 5.022 Å, b = 5.821 Å, c = 10.899 Å and β = 113.13° (Müller-Buschbaum and Szillat, Zeitschrift für anorganische und allgemeine Chemie, 1994; COD 2002699). The relaxed volume is 0.1% smaller. In the measured cell, the relaxed fractional coordinates put every atom within 0.10 Å of its measured place. One Cu atom's 4 nearest O in the measured crystal lie at a mean of 2.14 Å, and in the relaxed one the same atoms lie at a mean of 2.07 Å. Either the calculation or the measurement may be at fault, since published coordinates are often much less sure than the cell.", "Measured: volume 12.21 Å³/atom (diffraction)."], "structure": {"cell": {"a": 4.982, "b": 5.895, "c": 10.889, "beta": 113.73}, "sites": [["Y", "2e", 0, 0.1869, 0.25], ["Cu", "2f", 0.5, 0.7762, 0.25], ["W", "4g", 0.235, 0.323, 0.9833], ["O", "4g", 0.1502, 0.4164, 0.6138], ["O", "4g", 0.2122, 0.1317, 0.1064], ["O", "4g", 0.2734, 0.1358, 0.8612], ["O", "4g", 0.3498, 0.3869, 0.4067]], "relaxed_in": "r²SCAN", "before_relaxation": {"source": "a measured one from the Crystallography Open Database", "space_group": "P2/c", "cell": {"a": 5.022, "b": 5.821, "c": 10.899, "beta": 113.13}, "sites": [["Y", "2e", 0, 0.2018, 0.25], ["Cu", "2f", 0.5, 0.7676, 0.25], ["W", "4g", 0.2367, 0.3199, 0.9842], ["O", "4g", 0.1321, 0.4249, 0.6126], ["O", "4g", 0.2085, 0.1292, 0.1066], ["O", "4g", 0.2668, 0.1256, 0.8629], ["O", "4g", 0.3556, 0.3882, 0.4073]]}}, "notes_on_the_results": {"notes": ["Through its 6 O, Y shares edges with 2 Cu, and corners with 8 W. Through its 6 O, Cu shares edges with 2 Y, and corners with 8 W. Through its 6 O, W shares edges with 2 W, and corners with 4 Y and 4 Cu.", "The formation energy is relative to hcp Y (ferromagnetic in r²SCAN, unlike the real metal; the moments lower that metal by about 40 meV per Y atom), fcc Cu, bcc W and O₂ molecules.", "Another structure of this formula, one from the Materials Project in space group P-1, lies 6 meV per atom above the crystal.", "The relaxed crystal is itself among the listed phases, one from the Materials Project, and the Materials Project or the COD lists a sample in its space group.", "No lower state came from starting with parallel or opposed spins.", "The band gap is indirect, from the zone-boundary point k = (0.5, 0.5, 0) to the zone-boundary point k = (0, 0.5, 0). The least direct gap lies at a point near k = (0.25, 0.5, 0.14). Here k is in the reciprocal axes of the conventional cell."]}, "run_times": {"relaxation_and_ground_state": ["The learned potential PET-MAD, first guess at the structure, which DFT may not use (24 atoms): 12 s on 4 vCPUs (Intel Xeon).", "r²SCAN single point, 4 runs (24 atoms): from 8 s (24 k-points, light settings) to 26 s (36 k-points, spin-polarised) on 4 vCPUs (AMD EPYC), summing to 70 s.", "r²SCAN single point (24 atoms, 140 k-points): 12 s on 16 vCPUs (AMD EPYC).", "r²SCAN relaxation (24 atoms, 36 k-points, 8 steps): 14 s on 16 vCPUs (AMD EPYC).", "r²SCAN single point with band energies, 3 runs (24 atoms, 36 k-points): from 8 s (bands at 20 k-points) to 16 s (bands at 95 k-points) on 16 vCPUs (AMD EPYC), summing to 34 s.", "r²SCAN+SOC single point with band energies (24 atoms, 24 k-points, bands at 15 k-points): 23 s on 16 vCPUs (AMD EPYC).", "Together these used 28 vCPU-minutes."]}}